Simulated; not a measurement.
{"formula": "YSc2MgCu4", "space_group": "R-3m", "property": "electric field gradients and quadrupole couplings", "method": {"name": "r²SCAN", "program": "dft", "known_error": "In our tests on 74 crystals, 83 quadrupole couplings of various elements lay typically 10% from the measured ones, and within 25% four times in five, though small ones can be far off."}, "notes": ["The gradients are for atoms at rest. Vzz is the tensor's principal value of largest size. A coupling is the size of eQVzz/h, for the isotope's tabulated quadrupole moment Q (Stone, IAEA, INDC(NDS)-0833, 2021). A site's number counts its element's sites in the structure's order."], "caution": "Some of these results are doubtful; see the notes after them.", "structure": {"cell": {"a": 4.552, "c": 23.574}, "sites": [["Y", "3a", 0, 0, 0], ["Sc", "6c", 0, 0, 0.2428], ["Mg", "3b", 0, 0, 0.5], ["Cu", "6c", 0, 0, 0.1233], ["Cu", "6c", 0, 0, 0.3889]], "relaxed_in": "r²SCAN", "starting_structure": "a calculated one from the Alexandria database"}, "values": {"sites": {"Y": {"Vzz_1e21_V_per_m2": -5.09, "asymmetry": 0.0}, "Sc": {"Vzz_1e21_V_per_m2": 2.49, "asymmetry": 0.0, "isotope": "45Sc", "quadrupole_coupling_size_MHz": 13.2, "highest_NQR_line_MHz": 2.83}, "Mg": {"Vzz_1e21_V_per_m2": -0.12, "asymmetry": 0.0, "isotope": "25Mg", "quadrupole_coupling_size_MHz": 0.56, "highest_NQR_line_MHz": 0.168}, "Cu1": {"Vzz_1e21_V_per_m2": 0.05, "asymmetry": 0.0, "Vzz_axis": "along c (along its bonds to Sc and Y)", "isotope": "63Cu", "quadrupole_coupling_size_MHz": 0.276, "highest_NQR_line_MHz": 0.138}, "Cu2": {"Vzz_1e21_V_per_m2": -1.24, "asymmetry": 0.0, "Vzz_axis": "along c (towards a neighbouring Mg)", "isotope": "63Cu", "quadrupole_coupling_size_MHz": 6.62, "highest_NQR_line_MHz": 3.31}}}, "ground_state": {"method": "r²SCAN", "program": "dft", "energy_above_hull_meV_per_atom": 52, "magnetic_order": "none"}, "notes_on_the_results": {"notes": ["At Cu1, a coarser mesh of k-points changes the gradient by 13%.", "By Löwdin's projections, Cu1's d orbitals hold 9.72 electrons, and dxy + dx²−y² − (dxz + dyz)/2 − dz² is +0.01, with z along the axis of Vzz; Cu2's d orbitals hold 9.72 electrons, and dxy + dx²−y² − (dxz + dyz)/2 − dz² is −0.02, with z along the axis of Vzz. These counts move charge from anions to cations, so they compare only between sites with like neighbours, and to about 0.03 electron. A positive imbalance makes Vzz more positive, but uneven p orbitals, which aren't counted, often outweigh it.", "At Y, Sc and Mg, a coarser mesh of k-points may change the gradient by up to a quarter, or by 0.04 × 10²¹ V/m² where it is small."]}, "run_times": {"this_property": ["r²SCAN single point with electric field gradients (8 atoms, 2,916 k-points): 17 s on 16 vCPUs (AMD EPYC).", "r²SCAN single point with electric field gradients (8 atoms, 1,372 k-points): 22 s on 4 vCPUs (AMD EPYC).", "r²SCAN single point (8 atoms, 784 k-points): 30 s on 4 vCPUs (AMD EPYC).", "Together these used 8.0 vCPU-minutes."]}}